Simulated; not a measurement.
{"formula": "Tl3CeAc2Te6", "space_group": "C2/m", "property": "electric field gradients and quadrupole couplings", "method": {"name": "r²SCAN+rVV10", "program": "dft", "known_error": "In our tests on 74 crystals, none a known magnet or with a U, 83 quadrupole couplings lay typically 10% from the measured ones, but small ones can be far off, and in four salts with nearly degenerate d orbitals Fe's Mössbauer splittings were mostly 1.6 to 3 times too large."}, "notes": ["The gradients are for atoms at rest. Vzz is the tensor's principal value of largest size. A site's number counts its element's sites in the structure's order.", "Spin–orbit coupling is left out, which can move the gradients at and beside Tl, Ce and Te. In our tests it moved some heavy elements' by next to nothing, and Bi's in Bi₂Se₃ by over half.", "We haven't compared a gradient at Tl1, Tl2 and Ac with measurement, so the known error doesn't cover it.", "The gradients are those of the magnetic state, whose order, uneven filling of the orbitals or slight distortion can give a site a gradient or an asymmetry that the structure's symmetry forbids. Where it makes a site's atoms differ, the largest is given.", "The remaining notes are on the crystal's structure and ground state.", "r²SCAN leaves the 4f electron of trivalent Ce at the Fermi level, which can make an insulator a metal. A partly filled 4f shell has several states in r²SCAN, and a calculation can end in one that is up to 0.1 eV per atom above the lowest.", "r²SCAN+rVV10 can choose the wrong magnetic order, or give one to a crystal that really has none."], "caution": "The crystal's structure or ground state is in some doubt; see the notes after the results.", "structure": {"cell": {"a": 8.175, "b": 14.152, "c": 8.479, "beta": 108.74}, "sites": [["Tl", "2a", 0, 0, 0], ["Tl", "4g", 0, 0.331, 0], ["Ce", "2d", 0, 0.5, 0.5], ["Ac", "4h", 0, 0.1663, 0.5], ["Te", "4i", 0.2538, 0, 0.7313], ["Te", "8j", 0.2378, 0.3383, 0.7285]], "relaxed_in": "r²SCAN+rVV10", "starting_structure": "a calculated one from the Alexandria database"}, "values": {"sites": {"Tl1": {"Vzz_1e21_V_per_m2": 3.47, "asymmetry": 0.73}, "Tl2": {"Vzz_1e21_V_per_m2": -2.35, "asymmetry": 0.27}, "Ce": {"Vzz_1e21_V_per_m2": null}, "Ac": {"Vzz_1e21_V_per_m2": 3.99, "asymmetry": 0.16, "Vzz_axis": "at 56° to its shortest bond (to Te)"}, "Te1": {"Vzz_1e21_V_per_m2": 2.68, "asymmetry": 0.04}, "Te2": {"Vzz_1e21_V_per_m2": 2.66, "asymmetry": 0.09}}}, "ground_state": {"method": "r²SCAN+rVV10", "program": "dft", "energy_above_hull_meV_per_atom": 20, "magnetic_order": "ferromagnetic", "kind_of_order_is_decided_in_this_method": false}, "notes_on_the_results": {"notes": ["In 10²¹ V/m², Vzz comes out as +0.51 (asymmetry 0.50) at Ce. That isn't given as a value, since the f shell may be partly filled, and this calculation can't be relied on for which of its orbitals are filled.", "The remaining notes are on the crystal's structure and ground state.", "The magnetic order is undecided, since the lowest states are too close to rank with confidence. The spins lie 8.2 Å or more apart and hardly couple, so they would be paramagnetic at all but the lowest temperatures.", "Beside the open 4f shell of trivalent Ce, the gap in r²SCAN+rVV10 usually opens at the 4f levels, and one of this size was typically a third of HSE06's in our tests."]}, "run_times": {"this_property": ["r²SCAN+rVV10 single point with electric field gradients (12 atoms, 100 k-points, spin-polarised): 9.4 min on 16 vCPUs (Intel Xeon)."]}}